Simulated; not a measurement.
{"formula": "LaAg2Al5", "space_group": "Immm", "property": "Bader charges", "method": {"name": "r²SCAN, with Bader's analysis of the density", "program": "our DFT code", "known_error": "In our tests on over 100 crystals, our DFT code's and VASP's mean charges of an element differed by 0.01 e in the median, and by about 0.3 e at most, in perchlorates, where our DFT code's match a calculation with all the electrons."}, "notes": ["A Bader charge is not an oxidation state: in a salt it's usually smaller, and in an alloy it also counts how the atoms share the space.", "Our own script averages the atoms' charges, and gives any maximum of the density on a bond between two like atoms of a non-metal or metalloid to those atoms.", "Electrons between the atoms, as in an electride, count as an atom's unless the density has a maximum there."], "values": {"mean_charges_e": {"La": 1.46, "Ag": -2.24, "Al": 0.6}, "mean_basin_volumes_Å3": {"La": 23.6, "Ag": 28.9, "Al": 15.0}}, "structure": {"cell": {"a": 4.178, "b": 7.364, "c": 10.163}, "sites": [["La", "2a", 0, 0, 0], ["Ag", "4j", 0.5, 0, 0.2502], ["Al", "2d", 0.5, 0, 0.5], ["Al", "8l", 0, 0.1854, 0.3601]], "relaxed_in": "r²SCAN", "starting_structure": "a calculated one from the Alexandria database"}, "ground_state": {"method": "r²SCAN", "program": "our DFT code", "energy_above_hull_meV_per_atom": 35, "magnetic_order": "none"}, "run_times": {"this_property": ["Our DFT code, r²SCAN single point with Bader charges (8 atoms, 576 k-points): 34 s on 4 vCPUs (AMD EPYC)."]}}